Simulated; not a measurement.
{"formula": "NiPd6Sb2", "space_group": "R-3m", "property": "relaxed structure and formation energy", "method": {"name": "r²SCAN", "program": "dft", "known_error": "On magnetic metals in our tests, it missed measured formation enthalpies by 0.08 eV per atom and volumes by 2% on average. Its competing phases and elements may have used any of our builds. Put on one zero, their energies agreed within 0.13 meV per atom in nine of ten, but about one magnetic run in fifty ended in another state."}, "notes": ["A learned potential took the relaxation's first steps, and DFT finished it. No distortion of lower symmetry was looked for, except any that an order of spins or orbitals brings, so the crystal may be unstable against one.", "The values with spin–orbit coupling rest on a further run, with no atom moved and the spins started along c. All the others leave it out.", "The hull is built from a list of measured and predicted phases of these elements, in the same method. Most of those were relaxed by a learned potential and then loosely by DFT, which in a few left the potential's cell as it was.", "In our tests the cohesive energies of 22 transition metals missed by 0.4 eV per atom on average, and a compound carries its elements' errors in proportion.", "The states at the Fermi level are averaged over about 0.1 eV.", "A label such as Pd1 counts that element's sites, in the structure's order.", "Our list of phases has no other structure of this formula, so none was compared."], "caution": "Some of these results are doubtful; see the notes after them.", "values": {"formation_energy_eV_per_atom": -0.272, "energy_above_hull_meV_per_atom": 107, "cohesive_energy_eV_per_atom": 4.09, "band_gap_eV": 0.0, "states_at_fermi_level_per_eV_per_atom": 0.58, "unenhanced_sommerfeld_coefficient_mJ_per_K2_per_mol_of_atoms": 1.38, "density_g_per_cm3": 10.57, "volume_Å3_per_atom": 16.42, "magnetic_order": "antiferromagnetic", "kind_of_order_is_decided_in_this_method": false, "net_moment_μB_per_formula_unit": 0.0, "formation_energy_with_spin_orbit_eV_per_atom": -0.265, "band_gap_with_spin_orbit_eV": 0.0, "states_at_fermi_level_with_spin_orbit_per_eV_per_atom": 0.59, "dimensions_of_bonding": 3, "is_polar": false, "nearest_neighbours_Å": {"Ni–Sb": 2.55, "Pd–Sb": 2.61, "Ni–Pd": 2.66}, "neighbours": {"Ni": "2 Sb at 2.55 Å and 6 Pd at 2.66 Å", "Pd1": "4 Sb (1 at 2.65 and 3 at 2.75 Å) and 7 Pd (1 at 2.84, 3 at 3.00 and 3 at 3.02 Å)", "Pd2": "3 Ni at 2.66 Å, 8 Pd at 2.73 to 2.97 Å and 3 Sb at 3.10 Å", "Pd3": "3 Sb at 2.61 Å and 7 Pd (1 at 2.73, 3 at 2.81 and 3 at 3.02 Å)", "Sb": "1 Ni at 2.55 Å and 10 Pd (7 at 2.61 to 2.75 and 3 at 3.10 Å)"}, "lowest_mixture_of_other_formulas": [{"formula": "Pd20Sb7", "space_group": "R-3", "share_of_atoms": 0.8, "formation_energy_eV_per_atom": -0.439, "structure_is_from": "the Materials Project"}, {"formula": "Ni", "share_of_atoms": 0.111}, {"formula": "Pd5Sb", "space_group": "C2/m", "share_of_atoms": 0.089, "formation_energy_eV_per_atom": -0.315, "structure_is_by_analogy": true}], "energy_above_that_mixture_meV_per_atom": 107}, "structure": {"cell": {"a": 4.403, "c": 26.402}, "sites": [["Ni", "3a", 0, 0, 0], ["Pd", "6c", 0, 0, 0.1968], ["Pd", "6c", 0, 0, 0.3043], ["Pd", "6c", 0, 0, 0.4078], ["Sb", "6c", 0, 0, 0.0965]], "relaxed_in": "r²SCAN", "before_relaxation": {"source": "a calculated one from the Alexandria database", "space_group": "R-3m", "cell": {"a": 4.439, "c": 26.747}, "sites": [["Ni", "3a", 0, 0, 0], ["Pd", "6c", 0, 0, 0.1967], ["Pd", "6c", 0, 0, 0.3043], ["Pd", "6c", 0, 0, 0.408], ["Sb", "6c", 0, 0, 0.0965]]}}, "notes_on_the_results": {"notes": ["In a separate calculation of its elastic constants at 0 K, a strain lowered the structure's energy, so it came out mechanically unstable. These values are for it undistorted.", "The formation energy is relative to ferromagnetic fcc Ni, fcc Pd (ferromagnetic in r²SCAN, unlike the real metal; the moments lower that metal by about 10 meV per Pd atom) and rhombohedral Sb.", "The magnetic order is undecided, since the lowest states are too close to rank with confidence. DFT often gives a metal weak moments that the real one lacks, so this one's may not be real.", "The moments vanish in a run with spin–orbit coupling, so the magnetic order that is given may exist only without it."]}, "run_times": {"relaxation_and_ground_state": ["The learned potential PET-OMat, first guess at the structure, which DFT may not use (9 atoms): 8 s on 4 vCPUs (AMD EPYC).", "r²SCAN single point, 5 runs (9 atoms): from 15 s (256 k-points, light settings) to 34 s (722 k-points) on 4 vCPUs (Intel Xeon), summing to 2.1 min.", "r²SCAN single point, 4 runs (spin-polarised): from 19 s (18 atoms, 361 k-points) to 31 s (18 atoms, 128 k-points, light settings) on 16 vCPUs (Intel Xeon), summing to 1.7 min.", "r²SCAN relaxation (9 atoms, 338 k-points, 5 steps): 19 s on 16 vCPUs (Intel Xeon).", "r²SCAN single point, 2 runs (18 atoms, 128 k-points, spin-polarised, light settings): 73 to 83 s each on 16 vCPUs (Intel Xeon).", "r²SCAN single point with band energies (18 atoms, 361 k-points, bands at 88 k-points, spin-polarised): 54 s on 16 vCPUs (Intel Xeon).", "r²SCAN single point with density of states, 2 runs (18 atoms, 100 k-points, 800-point k-mesh for the density of states, spin-polarised): 34 to 36 s each on 16 vCPUs (Intel Xeon).", "r²SCAN+SOC single point with density of states, 2 runs (18 atoms, 100 k-points, 800-point k-mesh for the density of states): 3.7 to 6.3 min each on 16 vCPUs (Intel Xeon).", "r²SCAN+SOC single point with density of states (18 atoms, 100 k-points, 800-point k-mesh for the density of states): 37 min on 32 vCPUs (Intel Xeon).", "Together these used 24 vCPU-hours."]}}